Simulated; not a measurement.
{"property": "adsorption energy", "adsorbate": "tBuNH2", "adsorbate_name": "tert-butylamine", "adsorbate_formula": "C4H11N", "surface": "bare NiAl(110)", "series": ["Adsorption of ammonia and the primary amines, RNH2, on bare NiAl(110), changing the group R", "Adsorption of tBuNH2 on bare silicides and aluminides, changing the compound"], "definition": "The energy of the slab with one adsorbate, less those of the relaxed clean slab and the free adsorbate, so that a negative one means binding. It has no zero-point, thermal or spin–orbit term.", "method": "Plane-wave PAW DFT, with a dipole correction and Gaussian smearing of 0.2 eV, extrapolated to none. r²SCAN+rVV10 relaxed the slabs at a cutoff of 570 eV with a shifted 2×2 mesh, and their energies are single points with a Γ-centred 3×3 mesh. rev-vdW-DF2 and vdW-DF2 each relaxed the lowest structure and its references again, with no search of its own (so a looser form may be lower in it) and with the slab scaled to its own lattice, at 510 eV (570 for vdW-DF2). The free adsorbate is in a box, at Γ with 0.01 eV of smearing, relaxed from a conformer that the learned potential OrbMol chose. The DFT code's cutoffs are the middle of a smooth edge, and its single points have its search for lower electronic states. The slab's runs have no spin.", "slab": "The slab was cut from the bulk crystal, with 4 atomic layers. The lowest 2 are held at the bulk's places. Its cell has 32 Ni and 32 Al, and one adsorbate on one side, which is 1.08 per nm².", "search": "The learned potential PET-MAD with D3 and another learned potential proposed poses from 240 starts and 48 further moves. DFT took a few steps in 10 trials, and went on to relax 4. The search was for the whole molecule, and didn't look for its reactions, whose products may lie much lower. Starts were put in contact, so a barrier may lie between the gas and a structure here.", "known_errors": "Against 16 measured energies of NH₃ and small organic molecules on Cu, Ag, Au and Pt, r²SCAN+rVV10 failed our check. It missed them by 0.22 eV on average (31% of their mean), always binding too strongly, and changes between like cases by 0.22 eV (42%). The other methods' errors in the energies were 11% in rev-vdW-DF2, 34% in vdW-DF2 and 55% in RPBE (4 cases). Against the RPA on its own structures, on Cu, Ru, Mo and TiN, r²SCAN+rVV10 bound molecules more strongly by 0.42 eV on average (44%, in 38 cases), and atoms and radicals by 0.45 eV (12%, in 17). rev-vdW-DF2 did so by 21% and 13%. In 70 random cases, two searches that were at least as thorough as this one differed by over 0.05 eV in five (by up to 1.2 eV, or about 50%), and in a sixth only one of them found a minimum with the molecule whole. So a lower structure is missed in a few per cent or more. In 25 cases, 1.3 to 2 times the area moved the energy by 0.02 eV on average (1%), and 0.19 at most. On ten metallic faces two more held layers moved CO's and O's energies by 0.06 eV on average (2%), and by 0.13 at most.", "adsorption_energy_eV": {"r²SCAN+rVV10": -1.22, "rev-vdW-DF2": -1.12, "vdW-DF2": -0.82}, "agreement": "The 3 functionals agree on the sign. They span 0.40 eV, or 33% of r²SCAN+rVV10's value.", "log10_of_the_desorption_rate_per_s": {"about": "Only an estimate, which takes the binding energy for the barrier. Its prefactor of 1e16 per second is assumed, and could be off by two or three powers of ten. Each 0.1 eV of error in the energy is about another, and r²SCAN+rVV10 mostly binds too strongly, so the true rate is probably higher, and may lie outside the range. A reaction may come first.", "150 °C": {"r²SCAN+rVV10": 1, "range_over_the_functionals": [1, 6]}, "300 °C": {"r²SCAN+rVV10": 5, "range_over_the_functionals": [5, 9]}}, "in_r²SCAN+rVV10": {"geometry": {"about": "A bond here is a distance within 0.4 Å of the sum of two covalent radii, or 0.3 Å with H.", "binding": "Its N is bonded to 1 Al of the surface.", "bonds_to_the_surface": {"adsorbate N (which had bonds to 1 C and 2 H) to surface Al": {"ang": [2.1], "bond_index_ICOBI": [0.42]}}, "height_of_its_lowest_N_over_the_outermost_Al_and_Ni_ang": 2.38, "its_most_changed_bonds_free_and_adsorbed_ang": {"C–N": [[1.473, 1.506]], "C–C": [[1.533, 1.521], [1.526, 1.521], [1.526, 1.528]]}, "angles_free_and_adsorbed_deg": {"at its bonded N": [[106.1, 109.6, 109.6], [104.0, 108.9, 108.9]]}, "largest_move_in_the_slab_but_for_H_ang": {"Al": 0.24}, "shortest_distance_to_its_periodic_images_ang": 6.19}, "parts_of_the_energy_eV": {"straining_the_slab": 0.13, "straining_the_adsorbate": 0.05, "between_its_periodic_images_without_the_slab": 0.0, "joining_the_two_in_those_shapes": -1.4}, "rVV10's_term_within_the_whole_eV": -0.36, "bader_charges_e": {"net_on_the_adsorbate's_atoms": -0.09, "at_its_closest_bonds_before_and_after": {"adsorbate N (which had bonds to 1 C and 2 H)": [-1.03, -1.24], "surface Al": [1.51, 1.82]}}, "dipole_of_the_free_adsorbate_debye": 1.21, "work_function_clean_and_covered_eV": [4.87, 3.55], "other_relaxed_structures": [{"binding": "Its N is bonded to 1 Al of the surface.", "closest_bonds": ["adsorbate N (which had bonds to 1 C and 2 H) to surface Al, 2.10 Å"], "energy_from_the_same_zero_eV": -1.15}, {"binding": "Its N is bonded to 1 Ni of the surface.", "closest_bonds": ["adsorbate N (which had bonds to 1 C and 2 H) to surface Ni, 2.14 Å"], "energy_from_the_same_zero_eV": -0.74}], "structure": {"about": "In Å, from the slab's nearest atom, with z along the outward normal.", "cell_ang": [[11.43, 0.0, 0.0], [-5.715, 8.082, 0.0], [0.0, 0.0, 27.0]], "adsorbate": ["C 0.02 -0.42 4.50", "C 0.01 0.45 3.25", "C -1.25 1.31 3.20", "C 1.26 1.31 3.18", "N -0.01 -0.46 2.05", "H -0.87 -1.06 4.54", "H 0.91 -1.06 4.53", "H 0.03 0.21 5.39", "H -1.27 1.97 4.08", "H -1.27 1.93 2.30", "H -2.15 0.70 3.22", "H 2.17 0.69 3.17", "H 1.31 1.97 4.05", "H 1.27 1.93 2.28", "H 0.80 -1.09 2.10", "H -0.82 -1.08 2.11"], "nearest_atoms_of_the_slab": ["Al 0.00 0.00 0.00", "Ni 1.42 2.00 -0.44", "Ni -1.43 2.00 -0.44", "Ni 1.45 -2.04 -0.46", "Ni -1.45 -2.04 -0.46", "Al -2.88 -0.01 -0.27", "Al 2.88 -0.01 -0.27", "Al 0.00 4.03 -0.25", "Al 2.86 4.03 -0.25", "Al -2.86 4.03 -0.24", "Al 0.00 -4.04 -0.25"]}}, "as_the_other_functionals_relaxed_it": {"rev-vdW-DF2": {"lattice_longer_by_percent": 0.8, "bond_from_its_N_to_Al_ang": 2.11}, "vdW-DF2": {"lattice_longer_by_percent": 2.8, "bond_from_its_N_to_Al_ang": 2.18}}, "orbital_levels_from_the_vacuum_eV": {"about": "An empty level within 1.2 eV of the vacuum is left out.", "r²SCAN+rVV10": {"free_adsorbate": {"highest_filled": -5.71}}}, "runs_below": "They are those on the slab with its adsorbate, and any that ran out of memory. The references' had like inputs, and are left out with their warnings. The first steps were stopped after six on purpose, which the DFT code can call a failure.", "run_times": ["relaxations with a learned potential, and not DFT (80 atoms): 25 s on one shared H100.", "search for poses with the learned potential PET-MAD-S 1.6.0 and D3 (80 atoms): 846 s on 16 vCPUs (AMD EPYC).", "r²SCAN+rVV10 first steps from several poses in the DFT code, 3 runs (80 atoms): 332 to 569 s each on 8 vCPUs (AMD EPYC).", "r²SCAN+rVV10 relaxation, 3 runs (80 atoms): 50 to 453 s each on 8 vCPUs (AMD EPYC).", "r²SCAN+rVV10 single point, 3 runs (80 atoms): 311 to 571 s each on 8 vCPUs (AMD EPYC).", "rev-vdW-DF2 relaxation (80 atoms): 339 s on 8 vCPUs (AMD EPYC).", "rev-vdW-DF2 single point (80 atoms): 75 s on 8 vCPUs (AMD EPYC).", "vdW-DF2 relaxation (80 atoms): 407 s on 8 vCPUs (AMD EPYC).", "vdW-DF2 single point (80 atoms): 104 s on 8 vCPUs (AMD EPYC)."]}